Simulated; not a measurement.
{"formula": "Ag2BeSnSe4", "space_group": "I-42m", "property": "self-trapping of a carrier as a small polaron", "of": {"carrier": "hole"}, "method": {"name": "r²SCAN+rVV10 supercell at one k-point, searched from several distortions in PBEsol, with the carrier's self-interaction avoided by taking its energy from an orbital of the distorted, neutral cell and its forces from a run with a twentieth of it, and corrected for the cell's size", "program": "VASP 6.6.1, with our DFT code for the permittivities, and pydefect 0.10.1 for the correction", "known_error": "In 34 cases in oxides and halides, of which only three were free holes, it agreed with measurement on whether a carrier traps itself."}, "notes": ["The values leave out spin–orbit coupling.", "The remaining notes are on the crystal's structure and ground state.", "The ground state's two gaps alone don't show whether spin–orbit coupling has inverted the bands.", "r²SCAN+rVV10 puts Cu's and Ag's filled d levels too high, so such a compound's gap is typically 0.6 to 1.1 eV too narrow, and can close."], "caution": "Some of these results are doubtful; see the notes after them.", "structure": {"cell": {"a": 5.52, "c": 12.643}, "sites": [["Ag", "4d", 0, 0.5, 0.25], ["Be", "2a", 0, 0, 0], ["Sn", "2b", 0, 0, 0.5], ["Se", "8i", 0.2254, 0.2254, 0.1116]], "relaxed_in": "r²SCAN+rVV10", "starting_structure": "a calculated one, made by putting other elements into a structure from the Materials Project or the Crystallography Open Database and relaxing it with the learned potential PET-OMat"}, "values": {"trapping_energy_eV": null}, "ground_state": {"method": "r²SCAN+rVV10", "program": "our DFT code", "energy_above_hull_meV_per_atom": 54, "magnetic_order": "none"}, "notes_on_the_results": {"notes": ["The supercell has 48 atoms, and its images lie 10.8 Å apart. In that cell, at one mean-value k-point, away from Γ, VASP relaxed four starting distortions with PBEsol. In r²SCAN+rVV10, at that k-point, the undistorted cell's highest filled orbital is 65% on Se and 33% on Ag, counting only what lies within spheres about the atoms. The hole's level is the energy of the highest filled orbital of the distorted, neutral cell.", "Self-trapping energy: not settled, since from one starting structure its level reached the other band edge, which a semilocal gap puts too near, and the method can't follow it there.", "No starting structure that finished left the hole localised."]}, "run_times": {"this_property": ["Our DFT code, r²SCAN single point, 2 runs (8 atoms): 7 s (75 k-points) and 14 s (200 k-points) on 4 vCPUs (AMD EPYC).", "Our DFT code, r²SCAN single point with band energies, 3 runs (8 atoms, 147 k-points): from 9 s (bands at 3 k-points) to 18 s (bands at 70 k-points) on 4 vCPUs (AMD EPYC), summing to 37 s.", "Our DFT code, r²SCAN DFPT permittivity and Born charges with their ground state (8 atoms, 75 k-points): 32 min on 4 vCPUs (Intel Xeon Platinum 8124M).", "Our DFT code, r²SCAN DFPT Γ-point phonons with their ground state (8 atoms, 75 k-points): 54 min on 4 vCPUs (Intel Xeon 6975P-C)."]}}